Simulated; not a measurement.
{"formula": "Li2PbCeCl8", "space_group": "P-1", "property": "refractive index and optical absorption", "method": {"name": "r²SCAN+rVV10 by independent particles, moved to HSE06's gap, without excitons, local fields, phonons or spin–orbit coupling", "program": "dft", "known_error": "In our tests on 54 crystals with direct gaps over 1.2 eV, it missed the refractive index measured below the gap by 3% on average, while Abbe numbers were about a quarter too high, and absorption near the edge was often only half the measured."}, "notes": ["The onsets share the error of HSE06's gap. In our three tests on gaps that end in an empty f level, HSE06 without spin–orbit coupling lay 0 to 1.1 eV above the measured optical gap.", "In our tests on five halides of Tl or Pb, HSE06's gap with the coupling was 0.4 to 1.0 eV narrower than the measured one.", "Coordinates of k are in the reciprocal axes of the conventional cell."], "caution": "Some of these results are doubtful; see the notes after them.", "structure": {"cell": {"a": 6.277, "b": 6.515, "c": 8.507, "alpha": 71.68, "beta": 90.36, "gamma": 79.2}, "sites": [["Li", "2i", 0.4573, 0.3568, 0.1738], ["Pb", "1a", 0, 0, 0], ["Ce", "1b", 0, 0, 0.5], ["Cl", "2i", 0.1183, 0.234, 0.6727], ["Cl", "2i", 0.0985, 0.2642, 0.2059], ["Cl", "2i", 0.3841, 0.7513, 0.5512], ["Cl", "2i", 0.4225, 0.7361, 0.0587]], "relaxed_in": "r²SCAN+rVV10", "starting_structure": "a calculated one from the Alexandria database"}, "values": {"refractive_index_at_long_wavelengths": 1.89, "electronic_permittivity": 3.55, "refractive_index_at_589_nm": 2.01, "refractive_index_at_589_nm_by_polarisation": {"at 31° from b": 1.88, "at 29° from a": 2.02, "at 8° from c": 2.12}, "birefringence_at_long_wavelengths": 0.13, "birefringence_at_589_nm": 0.236, "abbe_number": null, "onset_of_direct_absorption_at_1_per_μm_eV": 2.39, "onset_above_band_gap_eV": 0.21, "onset_of_direct_absorption_at_10_per_μm_eV": 2.51, "direct_absorption_at_589_nm_per_μm": 0, "efficiency_of_an_ideal_solar_cell_0.5_μm_thick_by_direct_absorption_percent": 13.2}, "ground_state": {"method": "r²SCAN+rVV10", "program": "dft", "energy_above_hull_meV_per_atom": 61, "magnetic_order": "none"}, "notes_on_the_results": {"notes": ["Every transition is moved up by 1.15 eV, which makes the least direct gap 2.19 eV, as in HSE06. That is also its band gap, to within 0.02 eV.", "The transition across r²SCAN+rVV10's least direct gap, at a point near k = (−0.07, 0.17, 0.51), is forbidden or nearly so: its Kane energy 2|p|²/m is under 0.01 eV. No transition at that point up to 3.0 eV higher has a mean Kane energy of 1 eV.", "Some polarisation reaches 1 per μm at 2.38 eV, and at 2.47 eV all of them do, a spread of 0.10 eV. The first polarisation lies at 29° from c and the last nearly perpendicular to the ac plane, 79° apart.", "Up to 9 eV, the mean ε₂, smoothed by 0.1 eV, has 5 peaks, of which the lowest in energy and the most prominent are 0.99 at 2.5 eV, 1.5 at 3.5 eV, 1.6 at 5.4 eV and 5.6 at 7.1 eV.", "The mean index rises by 0.0039 from 656 to 486 nm, for an Abbe number of 260.3, which doesn't count, since the crystal absorbs at or near those wavelengths.", "Sunlight (AM1.5G) offers 11.0 mA/cm² above the band gap of 2.18 eV, of which a film 500 nm thick on a mirror, with no reflection at its front, absorbs 7.7. With only the radiative loss of a perfect absorber with that gap, a film's efficiency would be 13.2%. That is as uncertain as the absorption near the edge.", "The shift exceeds the gap that it corrects, so the strength of the absorption near the edge is uncertain. If p, d or f levels of Pb form a band edge, spin–orbit coupling mixes them, which can brighten a weak or forbidden transition, though not one that parity forbids, and can shrink the spread between polarisations. r²SCAN+rVV10 misplaces the f levels of Ce, so the transitions from or to them are unreliable.", "Spin–orbit coupling, which is left out, narrows the least direct gap by 0.15 eV, and may move the onsets by as much. The absorption at 589 nm could then be much stronger.", "The remaining notes are on the crystal's structure and ground state.", "Spin–orbit coupling narrows the gap in r²SCAN+rVV10 little, if at all. In our tests on such compounds of Pb, Bi or Po, that gap was typically 20 to 30% narrower than HSE06's, which may itself be too wide."]}, "run_times": {"this_property": ["HSE06 single point with band energies (12 atoms, 48 k-points, bands at 5 k-points): 3.9 min on 32 vCPUs (Intel Xeon).", "r²SCAN+rVV10 single point with independent-particle optics (12 atoms, 60 k-points, 115 bands, k·p interpolation between the k-points): 12 s on 16 vCPUs (AMD EPYC).", "r²SCAN+rVV10 single point with independent-particle optics (12 atoms, 60 k-points, 1 k-point for the optics, 31 empty bands): 12 s on 16 vCPUs (AMD EPYC).", "Together these used 2.2 vCPU-hours."]}}